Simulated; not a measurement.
{"series": "H that leaves one passivated site, to end in a nearby bond (at H185, a dangling bond on C, backed by three Si) in a stack of SiO₂ on the polar faces of 4H-SiC, by the charge", "what_changes": "the charge", "about": "These values are gathered from the members' own records, and the series may have further members that aren't given here. A pair of members is compared in the methods that have both. The methods disagree on it if two put it in opposite orders, each by more than any stated margin, and it's otherwise too close to tell if one is within that margin. Signs are counted likewise. A percentage is null where the mean size is within the margin. Agreement between methods doesn't show that they're right.", "quantities": [{"quantity": "the barrier from the start, in eV", "methods_and_checks": [{"for": ["−1"], "about": "Plane-wave PAW DFT, with waves that fade out about a cutoff of 510 eV and end at 561, the one k-point (¼, ¼, ¼) and 0.01 eV of Gaussian smearing. A learned potential proposed each route, and r²SCAN and HSE06 each relaxed its ends and its elastic band, unless a member's note says otherwise. The other hybrids are single points on HSE06's path, and the other functionals on r²SCAN's. Each member has its own lowest route, so the partner atoms can differ, as well as what the series changes. A route has a start and an end. Each is this route's own local minimum, with the reactants or the products side by side, and their lowest form can lie well under it. Against 10 measured activation energies of H₂'s reaction with dangling bonds and of the H's loss, with zero-point terms, HSE06 was 0.35 eV off on average (16% of their size). That missed our marks, but beat predicting no change between like cases. The others' mean misses were: HISS 0.36 eV (17%), r²SCAN 0.39 eV (18%). At the Si and Ge of a channel, its barriers counted from H₂ in the gas were on average 0.33 eV too low (21%), and its energies to free an H atom 0.48 eV too high (18%). Some of the measured barriers count from H₂ dissolved in the oxide, which could move that first error by 0.1 eV (6%) either way. Those are all in Si, SiGe, SiC or SiO₂, and no other material's, passivant's or step's energy was checked. For SiO₂ on the polar faces of 4H-SiC, the HSE06 barrier for holes from 4H-SiC into amorphous SiO₂, at its (0001) face, is 0.64 eV (23%) under the median of 4 laboratories' measurements, which span 1.1 eV. For SiO₂ on the polar faces of 4H-SiC, the HSE06 barrier for electrons from the valence edge of 4H-SiC into amorphous SiO₂, at its (0001) face, is 0.72 eV (12%) under one laboratory's measurement."}, {"for": ["no added charge"], "about": "Plane-wave PAW DFT, with waves that fade out about a cutoff of 510 eV and end at 561, the one k-point (¼, ¼, ¼) and 0.01 eV of Gaussian smearing. A learned potential proposed each route, and r²SCAN and HSE06 each relaxed its ends and its elastic band, unless a member's note says otherwise. The other hybrids are single points on HSE06's path, and the other functionals on r²SCAN's. Each member has its own lowest route, so the partner atoms can differ, as well as what the series changes. A route has a start and an end. Each is this route's own local minimum, with the reactants or the products side by side, and their lowest form can lie well under it. Against 10 measured activation energies of H₂'s reaction with dangling bonds and of the H's loss, with zero-point terms, HSE06 was 0.35 eV off on average (16% of their size). That missed our marks, but beat predicting no change between like cases. The others' mean misses were: HISS 0.36 eV (17%), r²SCAN 0.39 eV (18%). At the Si and Ge of a channel, its barriers counted from H₂ in the gas were on average 0.33 eV too low (21%), and its energies to free an H atom 0.48 eV too high (18%). Some of the measured barriers count from H₂ dissolved in the oxide, which could move that first error by 0.1 eV (6%) either way. Those are all in Si, SiGe, SiC or SiO₂, and no other material's, passivant's or step's energy was checked."}], "members": [{"member": "−1", "note": "It breaks C4–H283. It forms C3–H283. In HSE06 and r²SCAN H283 ends on C3 alone, and not midway in a bond.", "HSE06": 2.93, "HISS": 3.21, "r²SCAN": 2.83}, {"member": "no added charge", "note": "It breaks C4–H283 and C15–Si30. It forms C15–H283 and Si30–H283.", "HSE06": 3.64, "HISS": 3.9, "r²SCAN": 3.57, "RPBE": 3.42}], "agreement": {"margin": 0.05, "all methods": {"on_each_member's_sign": {"agree": 2, "disagree": 0}, "on_each_pair's_order": {"agree": 1, "disagree": 0}}, "HISS against HSE06": {"on_each_member's_sign": {"agree": 2, "disagree": 0}, "on_each_pair's_order": {"agree": 1, "disagree": 0}, "mean_difference": 0.27, "mean_absolute_difference_as_percent_of_the_mean_size": 8.2, "mean_absolute_difference_in_changes_between_members_as_percent_of_their_mean_size": 2.8}, "r²SCAN against HSE06": {"on_each_member's_sign": {"agree": 2, "disagree": 0}, "on_each_pair's_order": {"agree": 1, "disagree": 0}, "mean_difference": -0.085, "mean_absolute_difference_as_percent_of_the_mean_size": 2.6, "mean_absolute_difference_in_changes_between_members_as_percent_of_their_mean_size": 4.2}}}, {"quantity": "the reverse barrier, in eV", "methods_and_checks": [{"for": ["−1", "+1"], "about": "Plane-wave PAW DFT, with waves that fade out about a cutoff of 510 eV and end at 561, the one k-point (¼, ¼, ¼) and 0.01 eV of Gaussian smearing. A learned potential proposed each route, and r²SCAN and HSE06 each relaxed its ends and its elastic band, unless a member's note says otherwise. The other hybrids are single points on HSE06's path, and the other functionals on r²SCAN's. Each member has its own lowest route, so the partner atoms can differ, as well as what the series changes. A route has a start and an end. Each is this route's own local minimum, with the reactants or the products side by side, and their lowest form can lie well under it. Against 10 measured activation energies of H₂'s reaction with dangling bonds and of the H's loss, with zero-point terms, HSE06 was 0.35 eV off on average (16% of their size). That missed our marks, but beat predicting no change between like cases. The others' mean misses were: HISS 0.36 eV (17%), r²SCAN 0.39 eV (18%). At the Si and Ge of a channel, its barriers counted from H₂ in the gas were on average 0.33 eV too low (21%), and its energies to free an H atom 0.48 eV too high (18%). Some of the measured barriers count from H₂ dissolved in the oxide, which could move that first error by 0.1 eV (6%) either way. Those are all in Si, SiGe, SiC or SiO₂, and no other material's, passivant's or step's energy was checked. For SiO₂ on the polar faces of 4H-SiC, the HSE06 barrier for holes from 4H-SiC into amorphous SiO₂, at its (0001) face, is 0.64 eV (23%) under the median of 4 laboratories' measurements, which span 1.1 eV. For SiO₂ on the polar faces of 4H-SiC, the HSE06 barrier for electrons from the valence edge of 4H-SiC into amorphous SiO₂, at its (0001) face, is 0.72 eV (12%) under one laboratory's measurement."}, {"for": ["no added charge"], "about": "Plane-wave PAW DFT, with waves that fade out about a cutoff of 510 eV and end at 561, the one k-point (¼, ¼, ¼) and 0.01 eV of Gaussian smearing. A learned potential proposed each route, and r²SCAN and HSE06 each relaxed its ends and its elastic band, unless a member's note says otherwise. The other hybrids are single points on HSE06's path, and the other functionals on r²SCAN's. Each member has its own lowest route, so the partner atoms can differ, as well as what the series changes. A route has a start and an end. Each is this route's own local minimum, with the reactants or the products side by side, and their lowest form can lie well under it. Against 10 measured activation energies of H₂'s reaction with dangling bonds and of the H's loss, with zero-point terms, HSE06 was 0.35 eV off on average (16% of their size). That missed our marks, but beat predicting no change between like cases. The others' mean misses were: HISS 0.36 eV (17%), r²SCAN 0.39 eV (18%). At the Si and Ge of a channel, its barriers counted from H₂ in the gas were on average 0.33 eV too low (21%), and its energies to free an H atom 0.48 eV too high (18%). Some of the measured barriers count from H₂ dissolved in the oxide, which could move that first error by 0.1 eV (6%) either way. Those are all in Si, SiGe, SiC or SiO₂, and no other material's, passivant's or step's energy was checked."}], "members": [{"member": "−1", "note": "It breaks C4–H283. It forms C3–H283. In HSE06 and r²SCAN H283 ends on C3 alone, and not midway in a bond.", "HSE06": 2.22, "HISS": 2.52, "r²SCAN": 2.09}, {"member": "no added charge", "note": "It breaks C4–H283 and C15–Si30. It forms C15–H283 and Si30–H283.", "HSE06": 0.16, "HISS": 0.27, "r²SCAN": 0.13, "RPBE": 0.06}, {"member": "+1", "note": "It breaks C3–Si20 and C4–H283. It forms C3–H283 and Si20–H283.", "HSE06": 0.82, "HISS": 1.02, "r²SCAN": 0.77}], "agreement": {"margin": 0.05, "all methods": {"on_each_member's_sign": {"agree": 3, "disagree": 0}, "on_each_pair's_order": {"agree": 3, "disagree": 0}}, "HISS against HSE06": {"on_each_member's_sign": {"agree": 3, "disagree": 0}, "on_each_pair's_order": {"agree": 3, "disagree": 0}, "mean_difference": 0.203, "mean_absolute_difference_as_percent_of_the_mean_size": 19.1, "mean_absolute_difference_in_changes_between_members_as_percent_of_their_mean_size": 9.2}, "r²SCAN against HSE06": {"on_each_member's_sign": {"agree": 3, "disagree": 0}, "on_each_pair's_order": {"agree": 3, "disagree": 0}, "mean_difference": -0.07, "mean_absolute_difference_as_percent_of_the_mean_size": 6.6, "mean_absolute_difference_in_changes_between_members_as_percent_of_their_mean_size": 4.9}}}, {"quantity": "the reaction energy, in eV", "methods_and_checks": [{"for": ["−1"], "about": "Plane-wave PAW DFT, with waves that fade out about a cutoff of 510 eV and end at 561, the one k-point (¼, ¼, ¼) and 0.01 eV of Gaussian smearing. A learned potential proposed each route, and r²SCAN and HSE06 each relaxed its ends and its elastic band, unless a member's note says otherwise. The other hybrids are single points on HSE06's path, and the other functionals on r²SCAN's. Each member has its own lowest route, so the partner atoms can differ, as well as what the series changes. A route has a start and an end. Each is this route's own local minimum, with the reactants or the products side by side, and their lowest form can lie well under it. Against 10 measured activation energies of H₂'s reaction with dangling bonds and of the H's loss, with zero-point terms, HSE06 was 0.35 eV off on average (16% of their size). That missed our marks, but beat predicting no change between like cases. The others' mean misses were: HISS 0.36 eV (17%), r²SCAN 0.39 eV (18%). At the Si and Ge of a channel, its barriers counted from H₂ in the gas were on average 0.33 eV too low (21%), and its energies to free an H atom 0.48 eV too high (18%). Some of the measured barriers count from H₂ dissolved in the oxide, which could move that first error by 0.1 eV (6%) either way. Those are all in Si, SiGe, SiC or SiO₂, and no other material's, passivant's or step's energy was checked. For SiO₂ on the polar faces of 4H-SiC, the HSE06 barrier for holes from 4H-SiC into amorphous SiO₂, at its (0001) face, is 0.64 eV (23%) under the median of 4 laboratories' measurements, which span 1.1 eV. For SiO₂ on the polar faces of 4H-SiC, the HSE06 barrier for electrons from the valence edge of 4H-SiC into amorphous SiO₂, at its (0001) face, is 0.72 eV (12%) under one laboratory's measurement."}, {"for": ["no added charge"], "about": "Plane-wave PAW DFT, with waves that fade out about a cutoff of 510 eV and end at 561, the one k-point (¼, ¼, ¼) and 0.01 eV of Gaussian smearing. A learned potential proposed each route, and r²SCAN and HSE06 each relaxed its ends and its elastic band, unless a member's note says otherwise. The other hybrids are single points on HSE06's path, and the other functionals on r²SCAN's. Each member has its own lowest route, so the partner atoms can differ, as well as what the series changes. A route has a start and an end. Each is this route's own local minimum, with the reactants or the products side by side, and their lowest form can lie well under it. Against 10 measured activation energies of H₂'s reaction with dangling bonds and of the H's loss, with zero-point terms, HSE06 was 0.35 eV off on average (16% of their size). That missed our marks, but beat predicting no change between like cases. The others' mean misses were: HISS 0.36 eV (17%), r²SCAN 0.39 eV (18%). At the Si and Ge of a channel, its barriers counted from H₂ in the gas were on average 0.33 eV too low (21%), and its energies to free an H atom 0.48 eV too high (18%). Some of the measured barriers count from H₂ dissolved in the oxide, which could move that first error by 0.1 eV (6%) either way. Those are all in Si, SiGe, SiC or SiO₂, and no other material's, passivant's or step's energy was checked."}], "members": [{"member": "−1", "note": "It breaks C4–H283. It forms C3–H283. In HSE06 and r²SCAN H283 ends on C3 alone, and not midway in a bond.", "HSE06": 0.71, "HISS": 0.69, "r²SCAN": 0.74}, {"member": "no added charge", "note": "It breaks C4–H283 and C15–Si30. It forms C15–H283 and Si30–H283.", "HSE06": 3.48, "HISS": 3.63, "r²SCAN": 3.43, "RPBE": 3.36}], "agreement": {"margin": 0.05, "all methods": {"on_each_member's_sign": {"agree": 2, "disagree": 0}, "on_each_pair's_order": {"agree": 1, "disagree": 0}}, "HISS against HSE06": {"on_each_member's_sign": {"agree": 2, "disagree": 0}, "on_each_pair's_order": {"agree": 1, "disagree": 0}, "mean_difference": 0.065, "mean_absolute_difference_as_percent_of_the_mean_size": 4.1, "mean_absolute_difference_in_changes_between_members_as_percent_of_their_mean_size": 6.1}, "r²SCAN against HSE06": {"on_each_member's_sign": {"agree": 2, "disagree": 0}, "on_each_pair's_order": {"agree": 1, "disagree": 0}, "mean_difference": -0.01, "mean_absolute_difference_as_percent_of_the_mean_size": 1.9, "mean_absolute_difference_in_changes_between_members_as_percent_of_their_mean_size": 2.9}}}, {"quantity": "the top's height over the separated reactants, with the site neutral, any molecule in the gas and any carrier at the band edge of 4H-SiC, in eV", "methods_and_checks": [{"for": ["−1", "+1"], "about": "Plane-wave PAW DFT, with waves that fade out about a cutoff of 510 eV and end at 561, the one k-point (¼, ¼, ¼) and 0.01 eV of Gaussian smearing. A learned potential proposed each route, and r²SCAN and HSE06 each relaxed its ends and its elastic band, unless a member's note says otherwise. The other hybrids are single points on HSE06's path, and the other functionals on r²SCAN's. Each member has its own lowest route, so the partner atoms can differ, as well as what the series changes. A route has a start and an end. Each is this route's own local minimum, with the reactants or the products side by side, and their lowest form can lie well under it. Against 10 measured activation energies of H₂'s reaction with dangling bonds and of the H's loss, with zero-point terms, HSE06 was 0.35 eV off on average (16% of their size). That missed our marks, but beat predicting no change between like cases. The others' mean misses were: HISS 0.36 eV (17%), r²SCAN 0.39 eV (18%). At the Si and Ge of a channel, its barriers counted from H₂ in the gas were on average 0.33 eV too low (21%), and its energies to free an H atom 0.48 eV too high (18%). Some of the measured barriers count from H₂ dissolved in the oxide, which could move that first error by 0.1 eV (6%) either way. Those are all in Si, SiGe, SiC or SiO₂, and no other material's, passivant's or step's energy was checked. For SiO₂ on the polar faces of 4H-SiC, the HSE06 barrier for holes from 4H-SiC into amorphous SiO₂, at its (0001) face, is 0.64 eV (23%) under the median of 4 laboratories' measurements, which span 1.1 eV. For SiO₂ on the polar faces of 4H-SiC, the HSE06 barrier for electrons from the valence edge of 4H-SiC into amorphous SiO₂, at its (0001) face, is 0.72 eV (12%) under one laboratory's measurement."}, {"for": ["no added charge"], "about": "Plane-wave PAW DFT, with waves that fade out about a cutoff of 510 eV and end at 561, the one k-point (¼, ¼, ¼) and 0.01 eV of Gaussian smearing. A learned potential proposed each route, and r²SCAN and HSE06 each relaxed its ends and its elastic band, unless a member's note says otherwise. The other hybrids are single points on HSE06's path, and the other functionals on r²SCAN's. Each member has its own lowest route, so the partner atoms can differ, as well as what the series changes. A route has a start and an end. Each is this route's own local minimum, with the reactants or the products side by side, and their lowest form can lie well under it. Against 10 measured activation energies of H₂'s reaction with dangling bonds and of the H's loss, with zero-point terms, HSE06 was 0.35 eV off on average (16% of their size). That missed our marks, but beat predicting no change between like cases. The others' mean misses were: HISS 0.36 eV (17%), r²SCAN 0.39 eV (18%). At the Si and Ge of a channel, its barriers counted from H₂ in the gas were on average 0.33 eV too low (21%), and its energies to free an H atom 0.48 eV too high (18%). Some of the measured barriers count from H₂ dissolved in the oxide, which could move that first error by 0.1 eV (6%) either way. Those are all in Si, SiGe, SiC or SiO₂, and no other material's, passivant's or step's energy was checked."}], "members": [{"member": "−1", "note": "It breaks C4–H283. It forms C3–H283. In HSE06 and r²SCAN H283 ends on C3 alone, and not midway in a bond.", "HSE06": 3.24, "HISS": 3.29, "r²SCAN": 2.96}, {"member": "no added charge", "note": "It breaks C4–H283 and C15–Si30. It forms C15–H283 and Si30–H283.", "HSE06": 3.64, "HISS": 3.9, "r²SCAN": 3.57, "RPBE": 3.42}, {"member": "+1", "note": "It breaks C3–Si20 and C4–H283. It forms C3–H283 and Si20–H283.", "HSE06": 3.18, "HISS": 3.15, "r²SCAN": 3.42}], "agreement": {"margin": 0.05, "all methods": {"on_each_member's_sign": {"agree": 3, "disagree": 0}, "on_each_pair's_order": {"agree": 2, "disagree": 1}}, "HISS against HSE06": {"on_each_member's_sign": {"agree": 3, "disagree": 0}, "on_each_pair's_order": {"agree": 3, "disagree": 0}, "mean_difference": 0.0933, "mean_absolute_difference_as_percent_of_the_mean_size": 3.4, "mean_absolute_difference_in_changes_between_members_as_percent_of_their_mean_size": 63.0}, "r²SCAN against HSE06": {"on_each_member's_sign": {"agree": 3, "disagree": 0}, "on_each_pair's_order": {"agree": 2, "disagree": 1}, "mean_difference": -0.0367, "mean_absolute_difference_as_percent_of_the_mean_size": 5.9, "mean_absolute_difference_in_changes_between_members_as_percent_of_their_mean_size": 113.0}}}]}